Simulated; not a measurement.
{"formula": "CoBr2", "space_group": "P-3m1", "property": "a structure, formation energy and energy above competing phases from up to four learned potentials", "method": {"name": "a look by learned potentials, starting from the crystal as relaxed in r²SCAN+U+rVV10 (U = 2.3 eV on Co)", "program": "UPET 0.3.1; MACE 0.3.16; ASE 3.30", "run_in": "the learned potential PET-OMATPES", "as_run": ["Learned potentials relaxed the crystal again, with its symmetry kept, so the structure and all values here come from their relaxations and not from DFT's. They give no moments and no gap. This is PET-OMATPES's structure."], "in_general": "Up to four learned potentials, and not DFT, relax the crystal, its elements and its likeliest competing phases: PET-MAD 1.6 and PET-OMATPES, which learned r²SCAN, and PET-OMat and MACE-MPA-0, which learned PBE. The first that suits it gives the values. None has dispersion or tells magnetic orders apart. For nine in ten dense, nonmagnetic crystals, volume was within 1% of r²SCAN's, and energy above competing phases within 25 meV per atom. ASE relaxes each structure, and our own scripts compare their energies. A gas is taken as a solid, with a fixed correction to r²SCAN's gas in the potentials that learned that functional."}, "notes": ["potential | learned from | space group | volume (Å³ per atom) | formation energy (eV per atom) | height above the lowest mixture (meV per atom) | height above the formula's lowest other listed structure (meV per atom)", "Fixed settings of the potentials' relaxations of a crystal and its competing phases, unless a run says otherwise: BFGS moves the atoms and the cell together, in steps of up to 0.15 Å, until the forces are under 0.003 eV/Å or ten energies in a row lie within 0.04 meV per atom. It stops after 300 steps, or fewer in a cell of over 20 atoms, and has then settled only if its energy moved by under 2 meV per atom in the last fifth of those steps."], "caution": "Some of these results are doubtful; see the notes after them.", "values": {"volume_in_a_learned_potential_at_its_own_relaxed_structure_in_Å³_per_atom": 25.95, "formation_energy_in_a_learned_potential_at_its_own_relaxed_structures_in_eV_per_atom": -0.671, "energy_above_competing_phases_in_a_learned_potential_at_its_own_relaxed_structures_in_meV_per_atom": -165}, "structure": {"cell": {"a": 3.745, "c": 6.101}, "sites": [["Co", "1a", 0, 0, 0], ["Br", "2d", "1/3", "2/3", 0.2356]], "relaxed_in": "r²SCAN+U+rVV10 (U = 2.3 eV on Co)", "starting_structure": "a calculated one from the Materials Project"}, "notes_on_the_results": {"notes": ["Learned potentials relaxed the crystal again, with its symmetry kept, so the structure and all values here come from their relaxations and not from DFT's. They give no moments and no gap. This is PET-OMATPES's structure.", "Relaxed CoBr₂: space group P-3m1, 3 atoms in the primitive cell, 25.95 Å³ per atom, 4.67 g/cm³", "{\"group\": \"P-3m1\", \"cell\": {\"a\": 3.738, \"c\": 6.432}, \"sites\": [[\"Co\", \"1a\", 0, 0, 0], [\"Br\", \"2d\", \"1/3\", \"2/3\", 0.2222]]}", "Neighbours: Co has 6 Br at 2.59 Å [CoBr₆ octahedron]. Br has 3 Co at 2.59 Å. The shortest Co–Co distance is 3.74 Å.", "The strongest bonds, judged by their lengths, form layers, and the shortest contact between those is Br–Br at 4.17 Å.", "PET-OMATPES | r²SCAN | P-3m1 | 25.95 | −0.671 | −165 | 0", "MACE-MPA-0 | PBE | P-3m1 | 26.50 | −0.286 | −3 | 27", "Each potential's energies are on its own scale. It relaxed the elements too, and the listed phases that were likeliest to compete: 2 compounds of other formulas and 2 other structures of this formula. In PET-OMATPES the energy above these competing phases is −165 meV per atom, which is the height above the mixture. The crystal lies within 5 meV per atom of the lowest other listed structure in that potential, which counts as a tie.", "PET-MAD is left out, since it learned from calculations without spin. PET-OMat gave no structure, since the crystal's parts lie further apart than it can feel. Given the above, the following numbers count as no result, and can be far off. PET-MAD gave a volume of 22.70 Å³ per atom, a formation energy of −0.415 eV per atom, a height of 93 meV per atom above the lowest mixture and a height of 5 meV per atom above the formula's lowest other listed structure. PET-OMat, which ended with a gap too wide for it to feel across, gave a volume of 27.59 Å³ per atom, a formation energy of −0.305 eV per atom, a height of 37 meV per atom above the lowest mixture and a height of 36 meV per atom above the formula's lowest other listed structure.", "In PET-OMATPES and PET-MAD, the lowest mixture is 89% CoBr₃ (structure by analogy, space group C2/m) and 11% elemental Co (space group P6_3/mmc), by atoms. In MACE-MPA-0 and PET-OMat, it is 89% CoBr₃ (structure by analogy, space group R-3) and 11% elemental Co (space group P6_3/mmc), by atoms. In PET-OMATPES and PET-MAD, the formula's lowest other listed structure is CoBr₂ (structure by analogy, space group R-3m). In MACE-MPA-0 and PET-OMat, it is CoBr₂ (from Alexandria, space group I-42d).", "PET-OMATPES learned plain r²SCAN, with no Hubbard U and no fitted references, so its energies aren't on the scale of a ground state in r²SCAN+U+rVV10. This crystal's bonds form no network in three dimensions. If its parts are held together only weakly, the volume can be far off, since the energy then changes little with the gaps between them and no potential has dispersion.", "Relaxing the crystal took 13 steps in PET-OMATPES and 13 steps in MACE-MPA-0."], "on_the_method": {"caveats": ["PET-OMATPES learned plain r²SCAN, with no Hubbard U and no fitted references, so its energies aren't on the scale of a ground state in r²SCAN+U+rVV10. This crystal's bonds form no network in three dimensions. If its parts are held together only weakly, the volume can be far off, since the energy then changes little with the gaps between them and no potential has dispersion."]}}, "run_times": {"this_calculation": ["The learned potentials MACE-MPA-0, PET-MAD, PET-OMat and PET-OMATPES, relaxation in each, 10 runs: from 15 s (2 atoms) to 26 s (8 atoms) on 4 vCPUs, summing to 3.8 min."]}}